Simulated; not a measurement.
{"step": "Rh(cod)(Cp)* → Rh(cod)* + (Cp)*", "covered_by": "H*, 20 in the cell, or 11.2 a nm²", "abbreviations": {"cod": "1,5-cyclooctadiene, C8H12", "Cp": "cyclopentadienyl, C5H5"}, "face": "Rh(211)", "about": "Part of a network of reactions for the thermal atomic layer deposition of Rh on itself. The slab was cut from the crystal at rev-vdW-DF2's lattice (a = 3.811 Å), and is 8.4 Å thick, with its lowest 50% of atoms held. It has (111) terraces three atoms wide, between (100) steps. In rev-vdW-DF2's tests of this slab with Cl, CO and an adatom, a finer k-mesh than the energies' moved an energy of adsorption by up to 0.02 eV (1.3%), a wider cell (where the site was the same) by 0.006 eV (0.4%), and more held layers by 0.03 eV (1.7%), where the percentages are of those energies' mean size. The clean slab has no moment in rev-vdW-DF2, but r²SCAN+rVV10 has a magnetic state that is 2 meV an atom lower, which isn't used.", "method": "Plane-wave PAW DFT in our DFT code. rev-vdW-DF2 made the structures and vibrations, from starts that learned potentials proposed, and r²SCAN+rVV10, optB88-vdW and RPBE are single points on those structures. optB88-vdW is close kin to rev-vdW-DF2, so their agreement shows little. RPBE has no dispersion, so it binds large fragments too weakly, to the slab and to each other. A star marks what is adsorbed. Energies are electronic, with no zero-point energy unless they say so. PET-MAD ran with D3 dispersion. The slab is Rh120, with its lowest 60 atoms held, in a cell of 1.78 nm² by 27.5 Å, with a dipole correction. Its k-mesh is 2×2 shifted for structures and 2×2 shifted for energies, which are extrapolated from a Gaussian smearing of 0.2 eV. Each energy had a search for lower electronic states. rev-vdW-DF2's also tested for a magnet, and the other methods have spin only where it found one. In a bond or a structure the slab's atoms are marked (s) and the layer's (l), and z is from the slab's highest atom under the layer alone. Atoms count as bonded within 1.22 times the sum of their covalent radii plus 0.1 Å, and hollows of different stacking aren't told apart. Wavenumbers are with the slab held still, so by the reduced mass the stretch of a bond to one of its atoms is too low, by up to about half where that atom is much the lighter. The layer is held still too, so the stretch of a heavy atom's bond to one of its light atoms can be several times too low. The layer's copies are spectators, and whatever the equation names is added to them. Every structure has that same count, which stay whole on the slab but are arranged anew, and its energy is taken against the layer alone, as its own search arranged it, which needn't be the lowest way. What is added can squeeze the spectators into the rest of a small cell, which can cost more than on a wide face at this coverage. Only a metal atom that is added, bare or in a complex, may bond to spectators, and not if one of its ligands is their like. Any other bond to one counts as another species, and so as another step. Whether such a layer would form, or last at a process's temperature, isn't tested here. Each reactant and product is at its lowest found, in a cell of its own with the whole layer. But Rh(cod)(Cp)* was sought by landing the free molecule, so a lower form may lie behind a barrier. A path may pass through such a form, and the values still count from the given one.", "the_layer_alone_in_rev-vdW-DF2": {"copies_by_their_bonds": {"H to 2 Rh": 10, "H to 3 Rh": 10}}, "search": "The learned potential PET-MAD began 32 scans, tried tops in 64 further arrangements of the spectators, and refined the lowest. DFT tried 3 of its lowest paths, and a lower one may exist. Moves between sites, of the spectators too, are taken to be faster than the step.", "known_errors": ["Against 15 barriers of small molecules on Ru, Rh, Ir and NiAl, derived from measurements (three are those of functionals that match molecular beams, one of them RPBE), the mean absolute error was 0.41 eV (46% of the mean size) in rev-vdW-DF2, 0.50 (55%) in r²SCAN+rVV10, 0.35 (39%) in optB88-vdW and 0.16 (18%) in RPBE. On average rev-vdW-DF2 put the 7 from the gas 0.56 eV (77%) too low, the 5 splittings on the surface 0.29 eV (31%) too low and the 3 recombinations 0.28 eV (22%) too high. In rev-vdW-DF2, 29 differences between them of over 0.2 eV (0.87 on average) were 58% off, and 86% had the right sign. So rev-vdW-DF2 missed our pass mark (0.2 eV and 25%, with differences under 50% off and 85% right in sign). RPBE met it. Trends between faces are barely tested. No measured case had a halogen, a precursor or a large ligand, or was on Mo or a silicide.", "In all 26 whole reactions that were checked against tabulated enthalpies (of metal halides, carbonyls and RuO₄), all four methods put the way from the gaseous precursor to the film too far uphill, by a mean 1.6 to 1.9 eV a molecule (47% to 57% of the mean size). Their spread doesn't show this error, and how it's shared among the steps is unknown.", "That check is of clean faces. Among spectators only two values were checked, water's binding among O on Ru and CO's barrier to burning among O on Rh (with 0.44 of a layer, against the measured 0.5), and the mean absolute error was 0.18 eV (20% of the mean size) in rev-vdW-DF2, 0.33 (37%) in r²SCAN+rVV10, 0.18 (21%) in optB88-vdW and 0.27 (30%) in RPBE. These are too few for a pass.", "A lower arrangement may exist. A fragment that is no step's reactant has seldom had such a start.", "Of 161 random states and tops on covered faces, a search twice as long from another seed found one lower by over 0.1 eV for 29 (18%), by 1.12 eV at most, and only a higher one for 25. It found one for 1 of the 2 that had none.", "In 14 random cases with no spin in the narrower cells, VASP's r²SCAN+rVV10 gave the saddles' heights over their two ends within 0.008 eV of this program's on average (1.0% of their mean size), and 0.04 eV at worst."], "outcome": "The top is a saddle that was converged on DFT's forces, with a negative curvature along its mode. DFT relaxations from its two sides gave the structures before and after it. Those could stop at 0.05 eV/Å, so either may be a shelf and no true minimum.", "top_above_the_reactants_eV": {"covered": {"r²SCAN+rVV10": 0.89, "optB88-vdW": 1.02, "RPBE": 1.31}, "clean": {"rev-vdW-DF2": 0.24, "r²SCAN+rVV10": 0.31, "optB88-vdW": 0.18, "RPBE": 0.09}}, "top_above_the_free_molecule_eV": {"covered": {"r²SCAN+rVV10": -2.13, "optB88-vdW": -1.41, "RPBE": 1.78, "signs": "differ, but only by RPBE's"}, "clean": {"rev-vdW-DF2": -2.93, "r²SCAN+rVV10": -3.45, "optB88-vdW": -2.89, "RPBE": 0.27}}, "rise_of_the_top_from_the_clean_face_eV": {"r²SCAN+rVV10": 1.32, "optB88-vdW": 1.48, "RPBE": 1.5, "signs": "agree"}, "entrance": "PET-MAD pressed the molecule through the layer onto the slab and lifted it off in several ways, and DFT relaxed only the highest point of the lowest one or two, with the height of its centre held and springs that keep its bonds from stretching far, which can raise it. A point whose layer then moved by over 0.8 Å is passed over, so the easiest way in may be lower. It lay 2.2 Å from the slab, and at -0.85 eV against the free molecule in rev-vdW-DF2. So no clear barrier over the gas was seen, but the potential may hide one further in. The layer moved by up to 0.6 Å in that relaxation, so a point further in may lie higher.", "rates": {"about": "By transition-state theory, at kT/h over the highest in free energy of the top and the two sides, with no tunnelling, diffusion or count of equivalent paths. Where two fragments meet, a constant is per site, and is to be multiplied by both coverages. The adsorbate's atoms vibrate harmonically on a rigid slab, with imaginary modes and those under 50 cm⁻¹ raised to that, which understates the entropy of what is loosely bound. They leave out the layer's own vibrations and the entropy of its arrangements. The products apart have no energy here, so no rise to them is counted.", "°C": [200, 300, 400], "forward": {"rev-vdW-DF2_zero_point_change_to_the_top_eV": -0.09, "rev-vdW-DF2_prefactor_over_the_top_at_300_°C_per_s": "1.3e+12", "log10_rate_constant_per_s": {"rev-vdW-DF2": [4.1, 5.5, 6.5], "r²SCAN+rVV10": [3.6, 5.1, 6.2], "optB88-vdW": [2.2, 4.0, 5.2], "RPBE": [-0.8, 1.5, 3.1], "range": [4.9, 4.0, 3.4], "range_without_RPBE": [1.9, 1.5, 1.3]}}, "from_the_gas": {"about": "Of an ideal gas that is trapped at every collision, and then either leaves or takes this step, on 15 sites a nm². It assumes a free way to where the path begins, which may be a ready hole in the layer, so the real chance may be orders of magnitude lower.", "collisions_per_site_and_s_at_10_Pa": [4900.0, 4400.0, 4100.0], "log10_chance_per_collision_if_the_way_in_is_free": {"rev-vdW-DF2": [0.0, 0.0, 0.0], "r²SCAN+rVV10": [0.0, 0.0, 0.0], "optB88-vdW": [0.0, 0.0, 0.0], "RPBE": [-25.1, -21.8, -19.5], "range": [25.1, 21.8, 19.5], "range_without_RPBE": [0.0, 0.0, 0.0]}}}, "in_rev-vdW-DF2": {"apart": {"Rh(cod)(Cp)*": "Rh to 3 Rh; C to 1 Rh (×4)"}, "along_the_path": {"before": {"eV_against_the_top_on_the_structures_mesh": -0.03, "parting_Rh1–C28_Å": 2.27, "bonded": "Rh to 5 Rh; C to 1 Rh (×5)"}, "top": {"eV_against_the_top_on_the_structures_mesh": 0.0, "parting_Rh1–C28_Å": 2.54, "bonded": "Rh to 5 Rh; C to 1 Rh (×5)"}, "after": {"eV_against_the_top_on_the_structures_mesh": -0.09, "parting_Rh1–C28_Å": 3.08, "bonded": "Rh to 5 Rh; C to 1 Rh (×5)"}}, "at_the_top": {"bonds_to_the_slab_Å": {"Rh1–Rh(s)": [2.64, 2.69, 2.76, 2.81, 2.85], "C2–Rh(s)": [2.12], "C22–Rh(s)": [2.25], "C24–Rh(s)": [2.17], "C26–Rh(s)": [2.19], "C30–Rh(s)": [2.25]}, "own_bonds_Å": {"Rh1–C4": 2.17, "C2–C4": 1.48, "C4–C6": 1.54, "C6–C9": 1.54, "Rh1–C12": 2.23, "C9–C12": 1.52, "Rh1–C14": 2.24, "C12–C14": 1.4, "C14–C16": 1.5, "C2–C19": 1.51, "C16–C19": 1.54, "C22–C24": 1.49, "C24–C26": 1.48, "Rh1–C28": 2.54, "C26–C28": 1.46, "C22–C30": 1.44, "C28–C30": 1.46}, "bader_charge_e": -0.02, "bader_charges_e": {"Rh1": 0.25, "C2": -0.07, "C4": -0.1, "C6": 0.05, "C9": 0.04, "C12": -0.09, "C14": -0.09, "C16": 0.04, "C19": 0.04, "C22": -0.09, "C24": -0.09, "C26": -0.09, "C28": -0.09, "C30": -0.08}, "work_function_eV": {"the_layer_alone": 5.7, "with_it": 4.49}, "wavenumbers_cm-1": "124i 74 83 99 124 138 140 167 186 198 208 232 244 264 277 282 319 337 344 388 429 471 522 553 567 588 623 672 739 749 751 757 777 786 793 818 849 853 871 883 898 938 942 954 960 966 977 994 1005 1039 1042 1049 1083 1111 1147 1170 1181 1203 1216 1221 1229 1249 1258 1278 1293 1299 1316 1326 1330 1335 1350 1401 1420 1436 1453 1482 2742 2876 2883 2888 2909 2920 2930 2932 2939 2960 2970 2991 3005 3021 3047 3076 3143", "to_the_nearest_spectators_Å": ["H18–H(l) 2.10", "H3–H(l) 2.11", "H25–H(l) 2.17"], "structure_Å": "Rh1 0.00 0.00 0.99; C2 -2.41 1.00 2.23; H3 -3.48 0.82 2.42; C4 -1.59 -0.21 2.45; H5 -2.19 -1.12 2.18; C6 -1.00 -0.44 3.85; H7 -0.80 -1.51 3.97; H8 -1.78 -0.20 4.60; C9 0.28 0.36 4.12; H10 0.98 -0.24 4.73; H11 0.06 1.26 4.72; C12 0.97 0.79 2.84; H13 2.02 0.51 2.71; C14 0.51 1.88 2.09; H15 1.27 2.35 1.44; C16 -0.60 2.83 2.46; H17 -0.20 3.50 3.25; H18 -0.78 3.49 1.59; C19 -1.95 2.26 2.92; H20 -2.71 3.05 2.78; H21 -1.93 2.06 4.01; C22 0.60 -4.55 1.52; H23 0.40 -5.54 1.93; C24 2.02 -4.18 1.23; H25 2.73 -4.76 1.83; C26 2.10 -2.71 1.40; H27 2.99 -2.31 1.90; C28 0.81 -2.23 1.89; H29 0.83 -1.51 2.71; C30 -0.09 -3.37 1.96; H31 -0.93 -3.39 2.67; Rh(s) -0.25 1.50 -1.42; Rh(s) 0.29 -1.09 -1.45; Rh(s) 2.13 0.66 -0.72; Rh(s) -2.38 1.09 0.10; Rh(s) -1.89 -1.54 -0.01; Rh(s) -1.14 -4.18 0.15; Rh(s) 3.11 -4.61 -0.60; Rh(s) 2.65 -2.03 -0.61; H(l) -0.16 2.95 -0.34; H(l) -4.17 0.74 0.42; H(l) 3.94 -5.95 0.47"}}, "notes": ["In RPBE the reactant lies above the free molecule at this structure, so barriers and rates from that state mean little there."], "doubts": ["Some of these results are doubtful; see the notes after them."], "notes_on_the_results": {"doubts": ["Rh(cod)(Cp)* has a ring that lies on the surface, and holds its Rh by only one carbon, so it's well on the way to splitting.", "Rh(cod)(Cp)* on the clean face has a ring that lies on the slab, and holds its Rh by only one carbon, so it's well on the way to splitting."]}, "run_times": ["a search for a fragment's layers with the learned potential PET-MAD (162 atoms): 3,652 s on 16 vCPUs (AMD EPYC).", "anneals by molecular dynamics, and relaxations with a learned potential, and not DFT (140 atoms): 106 s on one shared H100.", "relaxations with a learned potential, and not DFT (140 atoms): 1 s on one shared H100.", "rev-vdW-DF2 relaxation of a slab in our DFT code, 4 runs (140 atoms): 114 to 231 s each on 16 vCPUs (AMD EPYC).", "rev-vdW-DF2 single point on a slab in our DFT code, with a search for lower electronic states, 4 runs (140 to 171 atoms): 77 to 1,601 s each on 16 vCPUs (AMD EPYC, Intel Xeon).", "a search for a fragment's poses with the learned potential PET-MAD (151 atoms): 1,930 s on 16 vCPUs (Intel Xeon).", "a search for a step's saddles with the learned potential PET-MAD, 2 runs (151 to 171 atoms): 3,161 to 3,480 s each on 16 vCPUs (AMD EPYC, Intel Xeon).", "a search for a fragment's poses among spectators with the learned potential PET-MAD (171 atoms): 2,215 s on 16 vCPUs (AMD EPYC).", "rev-vdW-DF2 search for a saddle and its ends in our DFT code, with the learned potential PET-MAD choosing the steps (171 atoms): 3,689 s on 16 vCPUs (AMD EPYC).", "r²SCAN+rVV10 single point on a slab in our DFT code, with a search for lower electronic states, 2 runs (140 to 171 atoms): 224 to 686 s each on 16 vCPUs (AMD EPYC, Intel Xeon).", "optB88-vdW single point on a slab in our DFT code, with a search for lower electronic states, 2 runs (140 to 171 atoms): 86 to 195 s each on 16 vCPUs (AMD EPYC, Intel Xeon).", "RPBE single point on a slab in our DFT code, with a search for lower electronic states, 2 runs (140 to 171 atoms): 63 to 174 s each on 16 vCPUs (AMD EPYC, Intel Xeon).", "rev-vdW-DF2 force constants of an adsorbate by finite differences in our DFT code, 6 runs (171 atoms): 1,751 to 6,202 s each on 16 vCPUs (AMD EPYC, Intel Xeon)."]}